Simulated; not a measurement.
{"material": "amorphous CaO on InP", "family": "amorphous insulators on silicon, germanium and other cubic channels", "design": {"channel": "InP", "host": "Ca", "guest": null, "share": 0.3, "nitrogen": 0}, "what": "band alignment of amorphous CaO and InP(001), as the mean of 10 stacks", "method": "A stack is periodic, with two abrupt interfaces on InP(001), and has no native oxide, interlayer, hydrogen or fixed charge. Both of the channel's faces end in In. The insulator has just enough extra anions to take the electrons of the faces' cut bonds. The insulator was melted and quenched between the faces by the learned potential PET-MAD, with every mass set to 25 u, under restraints that keep the channel whole, its back bonds free of anions, the anions apart and the film unpolarised. Then r²SCAN relaxed it for up to about eight steps at one k-point, with the channel's inner planes held, and lined up the two sides by the potentials at their atoms. The insulator's edges are medians over 6 cells of the glass alone, which PET-MAD quenched and r²SCAN relaxed. They are from PBE0 with 1/ε∞ of exact exchange, in one snapshot of PET-MAD's zero-point and 300 K vibrations. The channel's edges are HSE06's at r²SCAN's lattice, with the valence edge raised as spin–orbit coupling raises r²SCAN's. The code is our DFT code, but for the channel's lattice and spin–orbit shift and the glass's ε∞, which are VASP's. The optical permittivity is from r²SCAN in VASP.", "check_against_measurements": {"summary": "This method failed its check, against internal photoemission from one group on 12 channels and photoemission from seven groups on silicon. Between channels, a change in the insulator's conduction edge over the channel's valence edge was 0.68 eV off (root mean square), where 0.5 was allowed and predicting no change gives 0.70. A change of insulator was 0.69 eV off for electrons, against 0.64, and 0.87 for holes, against 0.92. Without silica, both were about twice as far off as predicting no change. Against internal photoemission, the conduction edges of insulators other than silica lay 0.5 eV too low on silicon, on average, and 0.5 eV too high on germanium. Barriers for holes were 0.7 eV too high on average, and Al₂O₃'s and HfO₂'s on silicon 0.9 to 2.3 eV too high. Nine of the alloy channels weren't compared, SiGe among them. The channel's gap, which the barrier for electrons subtracts, is unchecked, as are the density, the permittivity and the bonds.", "properties": {}}, "caveats": ["The potential feels no long-range field, and it sets where the ions near the interface end up, and so the interface's dipole. Melting eight pairs again in r²SCAN moved their mean barriers by up to 0.7 eV, and the standard errors leave that out.", "A stack has a gap if r²SCAN gives it over 0.3 eV at its one k-point. The others are averaged in, and the mean is unsound if they are the majority.", "By our own rule, a cell is partly crystallised if its cations' strongest Bragg peak is over half a perfect crystal's. Glassy ones have 0.15 to 0.4 of it, and some lie between.", "The hybrid's gaps of these glasses can miss those of real films by about 2 eV either way. Silica's is 9.9 eV against a measured 8.9 (Afanas'ev and Stesmans, 2000)."], "percent_of_stacks_with_a_gap": 100.0, "channel_gap_ev": 1.329, "values": {"electron_barrier_ev": 1.958, "hole_barrier_ev": 1.481, "insulator_gap_ev": 4.768}, "standard_errors_of_sampling": {"electron_barrier_ev": 0.175, "hole_barrier_ev": 0.097, "insulator_gap_ev": 0.131}, "standard_deviation_between_stacks_ev": 0.29, "with_the_glass_edges_from": {"r2scan": {"electron_barrier_ev": 1.424, "hole_barrier_ev": 0.206}, "hse06": {"electron_barrier_ev": 1.654, "hole_barrier_ev": 0.887}, "dielectric_dependent_pbe0_at_rest": {"electron_barrier_ev": 2.123, "hole_barrier_ev": 1.635}}, "partly_crystallised_but_counted_with_the_rest": {"stacks": "0 of 10", "cells_of_the_glass": "2 of 6"}, "definitions": "The barrier for holes is the channel's valence edge less the insulator's, and that for electrons is the insulator's conduction edge less the channel's. By our own rule, the glass's valence edge passes over one filled level for every 20 anions, which in oxides usually puts it 0.2 to 0.7 eV under the highest, and with nitrogen can put it further. Its conduction edge passes over up to as many empty levels that are spread over fewer than ten atoms.", "run_times": ["r²SCAN and HSE06 on the channel's crystal in our DFT code (8 atoms): 28 s on 16 vCPUs (AMD EPYC).", "melt, quench and vibrations of the glass with PET-MAD, 6 runs (112 atoms): 1,870 to 2,284 s each on 4 vCPUs (AMD EPYC).", "r²SCAN relaxation of the glass in our DFT code, 6 runs (112 atoms): 133 to 741 s each on 16 vCPUs (AMD EPYC).", "levels of the glass in our DFT code, once with HSE06 and twice with dielectric-dependent PBE0, 6 runs (112 atoms): 326 to 710 s each on 16 vCPUs (AMD EPYC, Intel Xeon).", "melt and quench of the insulator on the channel with PET-MAD, 10 runs (254 atoms): 542 to 1,240 s each on 16 vCPUs (AMD EPYC, Intel Xeon).", "r²SCAN relaxation of the stack in our DFT code, 10 runs (254 atoms): 349 to 692 s each on 16 vCPUs (AMD EPYC, Intel Xeon)."]}